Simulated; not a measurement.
{"formula": "Ca2In2O5", "space_group": "Ima2", "property": "Seebeck coefficient against doping and temperature", "of": {"carriers": "holes"}, "method": {"name": "Boltzmann equation at a constant relaxation time, on r²SCAN's bands with spin–orbit coupling", "program": "The DFT code and BoltzTraP2 26.3.1", "known_error": "In our only tests with gaps over 1 eV in r²SCAN, on three oxides and TiCoSb, whose gaps reach 2.2 eV, it fell short of all 14 measured coefficients, typically by a third."}, "notes": ["BoltzTraP2 interpolated the bands from 165 k-points that symmetry leaves distinct, and misses further points near the edges by about 1 meV.", "Each mass is that of one parabolic band with as many holes and the same conductivity or Seebeck coefficient.", "While one sign of carrier conducts, the coefficient depends on how the relaxation time changes with energy, and not on its length. The second set of values has scattering in proportion to the density of states, which in doped crystals missed measurements by more, nearly always falling short, and sometimes had the wrong sign.", "The highest power factor is sought among the dopings of 10¹⁷ to 10²¹ per cm³ that give the coefficient the carriers' own sign, and leave the Fermi level within 0.5 eV of the gap.", "Doping only moves the Fermi level in the static crystal's bands, which is crude at 10²¹ per cm³. Phonon drag and polarons are left out, and whether the crystal can be so doped or so heated isn't calculated.", "The remaining notes are on the crystal's structure and ground state.", "The gap of an oxide of Zn, Cd, In or tetravalent Sn in r²SCAN is often half the real one."], "caution": "Some of these results are doubtful; see the notes after them.", "values": {"net_doping_per_cm3": [1e+18, 1e+19, 1e+20, 1e+21], "seebeck_coefficient_microvolt_per_K": {"300 K": [560, 362, 165, 24], "600 K": [619, 421, 223, 48], "900 K": [653, 454, 256, 67]}, "seebeck_coefficient_with_scattering_by_density_of_states_microvolt_per_K": {"300 K": [554, 356, 160, 16], "600 K": [611, 412, 214, 32], "900 K": [640, 442, 243, 45]}, "seebeck_coefficient_by_axis_microvolt_per_K": {"a": {"300 K": [552, 356, 180, 90], "600 K": [708, 515, 330, 220], "900 K": [647, 712, 520, 334]}, "b": {"300 K": [559, 361, 164, 23], "600 K": [617, 419, 221, 44], "900 K": [649, 451, 252, 61]}, "c": {"300 K": [560, 362, 165, 25], "600 K": [620, 422, 224, 49], "900 K": [654, 456, 258, 69]}}, "conductivity_over_relaxation_time_1e18_per_ohm_m_s": {"300 K": [0.032, 0.32, 3.1, 26], "600 K": [0.03, 0.3, 3.0, 25], "900 K": [0.029, 0.29, 2.8, 24]}, "conductivity_over_relaxation_time_by_axis_1e18_per_ohm_m_s": {"a": {"300 K": [5.3e-06, 5.3e-05, 0.00049, 0.015], "600 K": [6.6e-06, 6.7e-05, 0.00071, 0.024], "900 K": [1.6e-05, 0.00014, 0.0016, 0.05]}, "b": {"300 K": [0.028, 0.28, 2.8, 22], "600 K": [0.026, 0.26, 2.6, 21], "900 K": [0.025, 0.25, 2.4, 19]}, "c": {"300 K": [0.067, 0.67, 6.6, 57], "600 K": [0.065, 0.65, 6.4, 55], "900 K": [0.062, 0.62, 6.1, 52]}}, "undoped_seebeck_coefficient_microvolt_per_K": {"900 K": -355}, "undoped_seebeck_coefficient_with_scattering_by_density_of_states_microvolt_per_K": {"900 K": -788}, "undoped_seebeck_coefficient_by_axis_microvolt_per_K": {"a": {"900 K": -957}, "b": {"900 K": -384}, "c": {"900 K": -14}}, "undoped_conductivity_over_relaxation_time_1e18_per_ohm_m_s": {"900 K": 0.00051}, "undoped_conductivity_over_relaxation_time_by_axis_1e18_per_ohm_m_s": {"a": {"900 K": 0.00038}, "b": {"900 K": 0.00047}, "c": {"900 K": 0.0007}}, "undoped_carriers_of_each_sign_per_cm3": {"900 K": 5200000000000000.0}, "fermi_level_below_the_valence_band_top_eV": {"300 K": [-0.12, -0.06, 0.02, 0.26], "600 K": [-0.27, -0.15, -0.02, 0.25], "900 K": [-0.44, -0.26, -0.07, 0.24]}, "conductivity_mass_in_electron_masses": {"300 K": [0.89, 0.89, 0.9, 1.1], "600 K": [0.93, 0.93, 0.94, 1.1], "900 K": [0.98, 0.98, 0.99, 1.2]}, "seebeck_mass_in_electron_masses": {"300 K": [1.7, 1.7, 1.5, 0.82], "600 K": [1.3, 1.3, 1.3, 0.8], "900 K": [1.1, 1.1, 1.1, 0.77]}, "highest_power_factor_over_relaxation_time_1e10_W_per_m_K2_s": {"300 K": 8.5, "600 K": 16, "900 K": 22}, "doping_at_that_power_factor_per_cm3": {"300 K": 1e+20, "600 K": 2e+20, "900 K": 3e+20}, "seebeck_coefficient_at_that_power_factor_microvolt_per_K": {"300 K": 168, "600 K": 171, "900 K": 178}, "gap_of_these_bands_eV": 1.52}, "structure": {"cell": {"a": 15.039, "b": 5.889, "c": 5.76}, "sites": [["Ca", "8c", 0.1103, 0.0164, 0], ["In", "4a", 0, 0, 0.4731], ["In", "4b", 0.25, 0.547, 0.0196], ["O", "4b", 0.25, 0.619, 0.38], ["O", "8c", 0.0335, 0.7393, 0.2292], ["O", "8c", 0.1395, 0.1137, 0.4018]], "relaxed_in": "r²SCAN", "starting_structure": "a guess, made by putting other elements into another crystal's structure, and relaxing or resizing it with learned potentials"}, "ground_state": {"method": "r²SCAN", "program": "dft", "energy_above_hull_meV_per_atom": 101, "magnetic_order": "none"}, "notes_on_the_results": {"notes": ["The bands have a gap of 1.52 eV, against a gap of 1.52 eV without spin–orbit coupling.", "Within 0.3 eV of their top, the valence bands have maxima at Γ (one valley).", "The undoped values hang on the gap, and the coefficient above all on the assumption that electrons and holes have the same relaxation time. At 900 K they hold only for a perfect crystal, since a real one's defects can outnumber so few carriers. At 900 K the coefficient can be tens of μV/K off, since the sums count no state over 18 kT from the Fermi level. At 300 and 600 K the gap is too wide for the sums to give them.", "The values without an axis are for grains of all orientations side by side. It can conduct under 5% as well along a as it does at best, so the coefficient there is of little use.", "The remaining notes are on the crystal's structure and ground state.", "Another structure of this formula, one from the Materials Project in space group Pnma, lies 31 meV per atom below the crystal."]}, "run_times": {"this_property": ["r²SCAN+SOC single point with band energies, 3 runs (18 atoms, 32 k-points): from 39 s (bands at 32 k-points) to 92 s (bands at 87 k-points) on 16 vCPUs (Intel Xeon), summing to 3.5 min.", "BoltzTraP2, band interpolation and Boltzmann transport (18 atoms, 12 bands, 165 irreducible k-points): 6 s on 4 vCPUs (AMD EPYC).", "BoltzTraP2, band interpolation and search for valleys (18 atoms, 12 bands, 165 irreducible k-points): 3 s on 4 vCPUs (AMD EPYC).", "Together these used 57 vCPU-minutes."]}}